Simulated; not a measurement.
{"formula": "CrAs", "space_group": "Pnma", "property": "the elastic constants, and the bulk, shear and Young's moduli", "method": {"name": "small strains, starting from the crystal as relaxed in revPBE", "program": "our DFT code", "run_in": "revPBE", "as_run": ["Our DFT code strained the relaxed crystal, in revPBE."], "in_general": "The cell is strained slightly along each independent direction, its atoms are relaxed, and the elastic constants are read from the stresses, in the ground state's own method and magnetic order. The moduli are Hill's means for a dense polycrystal at 0 K. They say how a perfect crystal gives at first, and nothing of when it yields or breaks. Our DFT code, VASP or ABINIT gives the forces and stresses, and our own scripts fit the constants to them. Outside our DFT code they also relax the atoms, and they correct VASP's stress for its cutoff."}, "notes": ["Our DFT code strained the relaxed crystal, in revPBE."], "values": {"bulk_modulus_in_GPa": 78, "shear_modulus_in_GPa": 62, "Young's_modulus_in_GPa": 148}, "structure": {"cell": {"a": 5.653, "b": 3.681, "c": 6.229}, "sites": [["Cr", "4c", 0.0047, 0.25, 0.2146], ["As", "4c", 0.2122, 0.25, 0.5862]], "relaxed_in": "revPBE", "starting_structure": "a measured one from the Crystallography Open Database"}, "notes_on_the_results": {"notes": ["Elastic constants in GPa (atoms relaxed under strains of about 2%, x along a and y in the plane of a and b, averaged over magnetic domains): C₁₁ = 141, C₁₂ = 51.5, C₁₃ = 48.0, C₂₂ = 136, C₂₃ = 44.0, C₃₃ = 138, C₄₄ = 47.4, C₅₅ = 97.4, C₆₆ = 97.7.", "A polycrystal, by Hill's mean: bulk modulus 78.0 GPa, shear modulus 62.5 GPa, Young's modulus 148 GPa, Poisson's ratio 0.18."]}, "run_times": {"this_calculation": ["Our DFT code, revPBE relaxation in a fixed cell for the elastic constants, 9 runs (16 atoms, 468 k-points, spin-polarised): from 51 s (3 steps) to 5.9 min (5 steps) on 16 vCPUs, summing to 29 min."]}}